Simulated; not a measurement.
{"formula": "SbI3", "space_group": "R-3", "property": "the gap and the moments in a hybrid functional", "method": {"name": "a hybrid functional, starting from the crystal as relaxed in r²SCAN+rVV10", "program": "dft", "settings": {"hybrid": "r2SCANh"}, "run_in": "r²SCANh", "as_run": ["The DFT code calculated the crystal as relaxed in r²SCAN+rVV10, with no atom moved, in r²SCANh, which has 10% exact exchange at every range, with the rest of exchange and correlation from r²SCAN."], "in_general": "Bands and any moments are made self-consistent in the hybrid from the ground state's magnetic order, with atoms held and without spin–orbit coupling. The less a crystal screens, the more exact exchange it needs. In our tests against 125 nonmagnetic solids' measured gaps, HSE06 was mostly nearer where PBE0 gave under 5 eV, which averaged 0.5 too wide. PBE0 was nearer above. Beyond 6.5 eV both fell short. The DFT code gives the levels and the moments, and our own scripts find the band edges among them.", "caveats": ["Spin–orbit coupling, which is left out, may narrow this gap. In our tests on 207 iodides, pooled over methods from PBE and r²SCAN to hybrids and G₀W₀, it took 0.2 eV off the gap in the median, and up to 0.5."]}, "notes": ["The DFT code calculated the crystal as relaxed in r²SCAN+rVV10, with no atom moved, in r²SCANh, which has 10% exact exchange at every range, with the rest of exchange and correlation from r²SCAN."], "structure": {"cell": {"a": 7.423, "c": 20.701}, "sites": [["Sb", "6c", 0, 0, 0.1683], ["I", "18f", 0.0057, 0.3366, 0.919]], "relaxed_in": "r²SCAN+rVV10", "starting_structure": "a measured one from the Crystallography Open Database"}, "values": {"band_gap_by_r²SCANh_in_eV": 2.7}, "notes_on_the_results": {"notes": ["Band gap (r²SCANh): 2.70 eV, indirect, from the zone-boundary point k = (0, 0, 1.5) to a point near k = (0.16, 0.15, 0.24). The least direct gap is 2.72 eV, at a point near k = (0, 0, 1.2). Spin–orbit coupling, which is left out, may narrow this gap. In our tests on 207 iodides, pooled over methods from PBE and r²SCAN to hybrids and G₀W₀, it took 0.2 eV off the gap in the median, and up to 0.5. r²SCAN+rVV10's own gap is 2.25 eV, from a point near k = (0, 0.05, 1.12) to a point near k = (0.16, 0.15, 0.24), and its least direct gap is 2.27 eV. Here k is in the reciprocal axes of the conventional cell."]}, "run_times": {"this_calculation": ["r²SCANh single point with band energies (8 atoms, 3×3×3 k-mesh, bands at 8 k-points): 76 s on 16 vCPUs (AMD EPYC)."]}}